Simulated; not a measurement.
{"formula": "LaCeO2Cl2", "space_group": "P4mm", "property": "magnetic ground state among collinear orders", "method": {"name": "r²SCAN+U (U = 1 eV on Ce)", "program": "dft", "known_error": "On oxides and halides of Ce and uranium we have tested it on only two measured magnets, which are too few to give its error."}, "notes": ["The moments are spins alone, and a site's is that within a sphere whose radius is about 0.4 of its atom's shortest bond.", "In our tests on UO₂, CeO₂ and CeF₃, the gap in r²SCAN+U was about 1 to 3 eV too narrow (against the measured gaps in Chen and Kaltsoyannis, J. Phys. Chem. C 126, 11426, 2022; Lukens et al., Chemical Science, 2023; and Itoh et al., Journal of Luminescence, 2009)."], "caution": "Some of these results are doubtful; see the notes after them.", "structure": {"cell": {"a": 4.099, "c": 6.923}, "sites": [["La", "1a", 0, 0, 0], ["Ce", "1b", 0.5, 0.5, 0.3481], ["O", "2c", 0.5, 0, 0.1768], ["Cl", "1a", 0, 0, 0.5429], ["Cl", "1b", 0.5, 0.5, 0.8064]], "relaxed_in": "r²SCAN+U (U = 1 eV on Ce)", "starting_structure": "a calculated one from the Open Quantum Materials Database"}, "values": {"magnetic_order": "ferromagnetic", "kind_of_order_is_decided_in_this_method": false, "net_moment_μB_per_formula_unit": 1.0, "magnetisation_T": 0.1, "site_moments_μB": {"Ce": 0.94}, "list_of_orders": [{"order": "spins opposed in half of the Ce–Ce pairs at 4.10 Å, all at 5.80 Å and none at 6.92 Å", "energy_meV_per_magnetic_atom": 0.0}, {"order": "spins opposed in none of the Ce–Ce pairs at 4.10 Å, none at 5.80 Å and all at 6.92 Å", "energy_meV_per_magnetic_atom": 0.0}, {"order": "parallel spins", "energy_meV_per_magnetic_atom": 0}, {"order": "spins opposed in all of the Ce–Ce pairs at 4.10 Å, none at 5.80 Å and none at 6.92 Å", "energy_meV_per_magnetic_atom": 0.1}]}, "ground_state": {"method": "r²SCAN+U", "program": "dft", "energy_above_hull_meV_per_atom": 1}, "notes_on_the_results": {"notes": ["By their coarse meshes of k-points, the list's energies can be several meV off.", "The lowest orders that were compared lie within 1 meV per magnetic atom of each other, so in this method the crystal would order only below about 10 K, if at all, unless other pairs of spins couple more strongly.", "The magnetic order is undecided, since the lowest states are too close to rank with confidence. One of them has opposed spins and no net moment, and the values are for another.", "This is the lowest state found from seven collinear starts. The list's distances and energies, per Ce, are from rougher runs with fewer k-points, on the structure relaxed from parallel spins. With the full k-points, and relaxed only where that promised a gain, the best other state lies within 0.1 meV per Ce of it. The gap depends on the order: in r²SCAN+U and on the same k-points, another state, with opposed spins and no net moment, has a gap that is 0.15 eV wider. In the rougher runs, an opposed order at +0.1 meV per Ce has a gap in r²SCAN+U that is 0.20 eV wider than parallel spins'. The list leaves out further states, from +0.1 up.", "The electrons with a U may settle in several states, and this is the lowest that a search found in this cell. The orbitals with a U have less symmetry than the starting structure, and the atoms were free to follow. The moment on Ce is the spin alone, without the orbital moment, which opposes the spin and is usually larger. A run that starts from free atoms' orbitals, with high parallel spins, ends instead in a metal. That lies 88 meV per atom above the lowest state that a search of the orbitals finds, with both on a starting guess that a learned potential had relaxed and DFT hadn't."]}}